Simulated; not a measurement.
{"conductor": "RuAl (CsCl type)", "boundary": "Σ7 (321)[-111] symmetric tilt boundary", "disorientation_deg": 38.2, "guest": "F as an interstitial", "series": ["The resistance that guests add to the Σ7 (321)[-111] symmetric tilt boundary of RuAl (CsCl type)", "The resistance that F adds to conductors' grain boundaries"], "method": "Landauer transmission at zero bias between two semi-infinite perfect crystals, from plane-wave PAW DFT in our DFT code, in r²SCAN, PBEsol and LAK (the meta-GGA of Lebeda, Aschebrock and Kümmel), all on one structure. The junction's potential comes from a slab of 123 atoms, with about 15 Å or more of each crystal, k-points that span 38 Å or more, a Gaussian smearing of 0.1 eV and no search for lower electronic states. Each crystal's potential comes from a bulk run of its own. The plane waves fade out smoothly around 570 eV in r²SCAN, 510 eV in PBEsol and 570 eV in LAK. The conductance per area, G, is averaged over the electrons' energies at 300 K, with the atoms at rest, and is summed over 484 inequivalent k-points in r²SCAN, which the program refined. With G₁ and G₂ the perfect crystals' ballistic conductances, the specific resistance is 1/G − (1/G₁ + 1/G₂)/2, a formula that takes the arriving electrons' directions to be randomised. 1 fΩ m² is 10⁻¹⁵ Ω m². Those sizes and methods are of the cell with 3.0 guests per nm². The clean boundary has the same cutoffs, in its own repeat.", "structure_found_by": "The clean boundary is flat, ordered and at 0 K. 764 trials on interatomic potentials, ranked by the learned potential PET-MAD, proposed its forms, at the crystal's own composition. r²SCAN relaxed the best in a periodic bicrystal, whose boundaries are about 12 Å apart, and this is the lowest that ended soundly, or the simplest that ties with it. It was then set between two perfect crystals at r²SCAN's lattice, which were held at the offset of that bicrystal's grains, and r²SCAN relaxed the 19 Å between them again, in a slab with about 7 Å or more of each. At 1.0 guests per nm², a learned potential proposed the guest's sites, r²SCAN relaxed 6 of them, and the lowest sound one was taken. Each denser cell starts from that site in a smaller repeat, with no new search, so it needn't be the lowest form at its coverage, and whether it would form wasn't calculated. Every cell was relaxed as a bicrystal with guests at one of its two boundaries, whose grains could part and slide, and then between perfect crystals as the clean one was. The guests are an ordered array, and not a random one. The dilute guest had no moment over 0.1 μB, so no cell has spin.", "tests": "On 15 ordered grain boundaries in 11 conductors, 25 Å of each crystal in the slab changed the resistance by at most 0.5%. Relaxing a region about 10 Å thicker around each of those boundaries changed its resistance by at most 2%. As a second code, SIESTA with TBtrans repeated 200 of our smaller ordered boundaries in PBEsol, on the same structures and by the same formula. Of those, 95 had a guest, and 183 were drawn at random. It gave no result on 2 more. Our DFT code's whole resistance differed from SIESTA's by a median 1.3%, and by at most 20%. In seven null tests, in which the guest was the host's own atom in a shaken supercell, the resistance came within 1.5% of the clean boundary's, and our margin for a real change is twice that. Without the refined run, what the guests add in the main method moved by a median 0.2% of the clean boundary's resistance, and by at most 3%, in 51 cells of 19 cases. A null test at copper's coherent twin was then 3.6% off, so without that run the margin is 7% at a boundary that reflects under a tenth.", "lab_check": "We found no usable measurement of what a known amount of an impurity adds to a boundary's resistance. On elemental metals' clean boundaries this method missed its lab check, as in earlier studies, since real polycrystals resisted up to several times as much.", "the_dilute_site": {"about": "In r²SCAN, PBEsol and RPBE, on r²SCAN's structures, scaled to each method's lattice, at a fixed length and at 0 K. A negative energy favours the boundary over the guest's lowest such site in the bulk. In 20 tests, twice the area moved such an energy by about 0.04 eV on average (3 to 6% of the mean size), and by 0.2 eV at most. The lab check above isn't of these energies.", "sort": "an added atom", "distance_from_the_boundary's_plane_A": 0.93, "segregation_energy_eV": {"r²SCAN": -2.19, "PBEsol": -2.21, "RPBE": -2.1}}, "by_coverage": [{"guests_per_nm2": 1.0, "guests'_spacing_along_their_rows_and_between_those_A": [9.4, 10.6], "doubts": ["Some of these results are doubtful; see the notes after them."], "results": {"r²SCAN": {"specific_resistance_fOhm_m2": 1.06, "conductance_per_fOhm_m2": 0.5584, "perfect_crystal's_ballistic_conductance_per_fOhm_m2": 1.37, "percent_of_channels_reflected": 59.1, "program's_estimate_of_the_k_sum's_error_in_the_conductance_percent": 0.9}, "PBEsol": {"specific_resistance_fOhm_m2": 1.02, "conductance_per_fOhm_m2": 0.5699, "perfect_crystal's_ballistic_conductance_per_fOhm_m2": 1.37, "percent_of_channels_reflected": 58.3, "program's_estimate_of_the_k_sum's_error_in_the_conductance_percent": 0.9}, "LAK": {"specific_resistance_fOhm_m2": 1.1, "conductance_per_fOhm_m2": 0.5451, "perfect_crystal's_ballistic_conductance_per_fOhm_m2": 1.36, "percent_of_channels_reflected": 60.0, "program's_estimate_of_the_k_sum's_error_in_the_conductance_percent": 0.8}}, "clean_boundary's_specific_resistance_fOhm_m2": {"r²SCAN": 1.12, "PBEsol": 1.07, "LAK": 1.18}, "added_resistance_fOhm_m2": {"r²SCAN": -0.06, "PBEsol": -0.05, "LAK": -0.08}, "added_as_percent_of_the_clean": {"r²SCAN": -5, "PBEsol": -4, "LAK": -7}, "agreement": "All 3 methods with a value have it lower the resistance, by 4% to 7%.", "in_r²SCAN": {"guest's_neighbours_within_1.25_times_its_shortest_bonds_A": {"Al": [1.9, 1.97], "Ru": [2.2, 2.3]}, "widening_over_the_clean_boundary_A": 0.09, "grains'_slide_from_the_start_A": 0.13, "largest_change_in_a_distance_under_3.5_A_from_the_start_A": 0.14, "guest's_Bader_charge_e": -0.95}, "notes_on_the_results": {"doubts": ["In r²SCAN and PBEsol and LAK this cell or the clean one lacks the second, refined self-consistent run, so their difference is less sure."]}}, {"guests_per_nm2": 3.0, "guests'_spacing_along_their_rows_and_between_those_A": [5.2, 6.5], "doubts": ["Some of these results are doubtful; see the notes after them."], "results": {"r²SCAN": {"specific_resistance_fOhm_m2": 1.25, "conductance_per_fOhm_m2": 0.5038, "perfect_crystal's_ballistic_conductance_per_fOhm_m2": 1.37, "percent_of_channels_reflected": 63.2, "program's_estimate_of_the_k_sum's_error_in_the_conductance_percent": 0.8}, "PBEsol": {"specific_resistance_fOhm_m2": 1.19, "conductance_per_fOhm_m2": 0.5203, "perfect_crystal's_ballistic_conductance_per_fOhm_m2": 1.37, "percent_of_channels_reflected": 62.0, "program's_estimate_of_the_k_sum's_error_in_the_conductance_percent": 0.8}, "LAK": {"specific_resistance_fOhm_m2": 1.33, "conductance_per_fOhm_m2": 0.4835, "perfect_crystal's_ballistic_conductance_per_fOhm_m2": 1.36, "percent_of_channels_reflected": 64.5, "program's_estimate_of_the_k_sum's_error_in_the_conductance_percent": 0.8}}, "clean_boundary's_specific_resistance_fOhm_m2": {"r²SCAN": 1.12, "PBEsol": 1.07, "LAK": 1.18}, "added_resistance_fOhm_m2": {"r²SCAN": 0.13, "PBEsol": 0.12, "LAK": 0.16}, "added_as_percent_of_the_clean": {"r²SCAN": 12, "PBEsol": 11, "LAK": 13}, "agreement": "All 3 methods with a value have it raise the resistance, by 11% to 13%.", "in_r²SCAN": {"guest's_neighbours_within_1.25_times_its_shortest_bonds_A": {"Al": [1.91, 1.98], "Ru": [2.26, 2.32]}, "widening_over_the_clean_boundary_A": 0.3, "grains'_slide_from_the_start_A": 0.32, "largest_change_in_a_distance_under_3.5_A_from_the_start_A": 0.42, "guest's_Bader_charge_e": -0.95}, "notes_on_the_results": {"doubts": ["In r²SCAN and PBEsol and LAK this cell or the clean one lacks the second, refined self-consistent run, so their difference is less sure."]}}], "the_boundary": {"about": "In r²SCAN, for the clean boundary in the periodic bicrystal. A bond joins unlike atoms within 3.23 Å. An atom is disturbed if its neighbours lie, as a root mean square, over a tenth of the shortest bond from their places in either grain.", "lattice_constants_A": [2.983, 2.983, 2.983], "energy_J_m2": 1.542, "excess_volume_A3_per_A2": 0.24, "repeat's_area_A2": 33.3, "the_boundary's_plane_is": "no mirror or glide plane", "disturbed_atoms_per_nm2": 36.0, "net_bonds_missing_per_nm2": 9.0, "shortest_distances_A": {"bicrystal": {"Al–Al": 2.7, "Al–Ru": 2.43, "Ru–Ru": 2.59}, "bulk": {"Al–Al": 2.98, "Al–Ru": 2.58, "Ru–Ru": 2.98}}}, "structure_at_3.0_guests_per_nm2": {"guest's_place_among_the_atoms_between_counted_from_0": 20, "repeat_in_the_plane_A": [[5.1668, 0.0, 0.0], [1.7223, 6.4441, 0.0]], "lower_crystal": {"fills_the_heights_below_A": 3.207, "vectors_A": [[-5.1668, 0.0, 0.0], [-1.7223, -6.4441, 0.0], [1.7223, 2.3015, 0.7972]], "atoms_A": [["Ru", 1.763, 6.381, 5.997], ["Al", 2.624, 6.841, 8.389]]}, "atoms_between_A": [["Al", 6.069, 5.926, 3.612], ["Ru", 3.484, 5.92, 3.604], ["Al", 0.903, 1.779, 4.412], ["Ru", 3.482, 1.782, 4.406], ["Al", 2.609, 4.074, 5.209], ["Ru", 5.197, 4.085, 5.188], ["Al", 4.338, 6.386, 5.991], ["Ru", 1.757, 6.387, 6.008], ["Al", 4.339, 2.254, 6.794], ["Ru", 1.739, 2.227, 6.813], ["Al", 6.072, 4.555, 7.572], ["Ru", 3.48, 4.546, 7.591], ["Ru", 3.487, 0.413, 8.379], ["Al", 0.901, 0.349, 8.464], ["Ru", 5.325, 2.697, 9.137], ["Al", 2.705, 2.694, 9.15], ["Al", 4.294, 5.041, 9.893], ["Ru", 1.717, 4.875, 10.057], ["Al", 4.323, 0.76, 10.662], ["Ru", 1.805, 1.105, 11.013], ["F", 4.699, 2.491, 11.365], ["Ru", 4.833, 5.587, 12.253], ["Al", 2.268, 5.56, 12.321], ["Ru", 3.043, 3.194, 12.735], ["Al", 5.744, 3.264, 12.857], ["Ru", 1.446, 0.959, 13.686], ["Al", 4.011, 0.904, 13.805], ["Ru", 1.4, 5.025, 14.554], ["Al", 3.965, 5.015, 14.559], ["Ru", 4.873, 2.729, 15.268], ["Al", 2.307, 2.759, 15.273], ["Al", 0.533, 0.425, 16.118], ["Ru", 3.116, 0.432, 16.124], ["Ru", 3.129, 4.568, 16.921], ["Al", 5.706, 4.574, 16.916], ["Ru", 1.402, 2.28, 17.684], ["Al", 3.992, 2.273, 17.691], ["Ru", 6.563, 6.419, 18.507], ["Al", 3.979, 6.421, 18.507], ["Al", 2.259, 4.11, 19.301], ["Ru", 4.843, 4.116, 19.302], ["Al", 0.548, 1.815, 20.087], ["Ru", 3.129, 1.814, 20.093], ["Al", 5.708, 5.956, 20.894], ["Ru", 3.125, 5.954, 20.894], ["Al", 3.987, 3.653, 21.69], ["Ru", 1.406, 3.65, 21.691]], "upper_crystal": {"fills_the_heights_above_A": 22.088, "vectors_A": [[5.1668, 0.0, 0.0], [1.7223, 6.4441, 0.0], [-1.7223, -2.3015, 0.7972]], "atoms_A": [["Ru", 3.129, 0.429, 16.109], ["Al", 2.268, -0.032, 18.501]]}}, "run_times": ["r²SCAN relaxation between two leads, in our DFT code (82 atoms): 14 s on one H200.", "r²SCAN relaxation of a bicrystal and its third vector, in our DFT code, 2 runs (180 to 181 atoms): 269 to 367 s each on 32 vCPUs (AMD EPYC, Intel Xeon).", "r²SCAN relaxation between two leads, in our DFT code, 2 runs (83 to 247 atoms): 15 to 31 s each on one H100.", "r²SCAN transmission in our DFT code, 3 runs (122 to 367 atoms): 82 to 605 s each on one H100.", "PBEsol transmission in our DFT code, 2 runs (123 to 367 atoms): 74 to 477 s each on one H100.", "LAK transmission in our DFT code, 2 runs (123 to 367 atoms): 85 to 583 s each on one H100.", "PBEsol transmission in our DFT code (122 atoms): 1,364 s on 32 vCPUs (Intel Xeon).", "LAK transmission in our DFT code (122 atoms): 1,176 s on 32 vCPUs (Intel Xeon).", "r²SCAN relaxation of a bicrystal and its third vector, in our DFT code, 2 runs (60 to 61 atoms): 144 to 152 s each on 16 vCPUs (AMD EPYC)."]}